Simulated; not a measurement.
{"formula": "Ag3Au2Ga3", "space_group": "Cmcm", "property": "Mössbauer parameters", "of": {"nucleus": "197Au"}, "method": {"name": "r²SCAN", "program": "dft", "known_error": "Those of linear gold(I) were 11 to 38% too small, and those of square-planar gold(III) up to 1.9 mm/s off, most of all where the measured one is near zero."}, "notes": ["Spin–orbit coupling is left out, which can move the gradients at and beside Au. In our tests it moved some heavy elements' by next to nothing, and Bi's in Bi₂Se₃ by over half.", "Where the asymmetry is near 1, the signs and Vzz's axis say little.", "The line was fitted to shifts from −1.47 to +2.45 mm/s, so one outside that range may be further off."], "structure": {"cell": {"a": 3.091, "b": 10.553, "c": 16.988}, "sites": [["Ag", "4c", 0, 0.1268, 0.25], ["Ag", "8f", 0, 0.4735, 0.1342], ["Au", "8f", 0, 0.2585, 0.6151], ["Ga", "4c", 0, 0.8595, 0.25], ["Ga", "8f", 0, 0.1201, 0.015]], "relaxed_in": "r²SCAN", "starting_structure": "a calculated one from the Alexandria database"}, "values": {"sites": {"Au": {"isomer_shift_mm_per_s": null, "quadrupole_splitting_mm_per_s": 1.23, "Vzz_1e21_V_per_m2": 10.5, "asymmetry": 0.82, "Vzz_axis": "along a"}}}, "ground_state": {"method": "r²SCAN", "program": "dft", "energy_above_hull_meV_per_atom": 68, "magnetic_order": "none"}, "notes_on_the_results": {"notes": ["The parameters are for atoms at rest. Velocities are for the γ ray of 77.3 keV. The splitting has the sign of eQVzz, for the ground level's tabulated quadrupole moment Q of +547 mb (Stone, IAEA, INDC(NDS)-0833, 2021).", "At Au the isomer shift comes out as +2.47 mm/s.", "By Löwdin's projections in the DFT code, Au's d orbitals hold 9.64 electrons, and dxy + dx²−y² − (dxz + dyz)/2 − dz² is −0.06, with z along the axis of Vzz. These counts move charge from anions to cations, so they compare only between sites with like neighbours, and to about 0.03 electron. A positive imbalance makes Vzz more positive, but uneven p orbitals, which aren't counted, often outweigh it.", "The isomer shift is against a source in Pt, from the density at the nucleus by a straight line that is fitted to the measured shifts of 12 sites. It misses those by nearly a fifth of their range, so the shift isn't given as a value."]}, "run_times": {"this_property": ["r²SCAN single point with electric field gradients (16 atoms, 720 k-points): 1.7 min on 4 vCPUs (Intel Xeon).", "r²SCAN single point with electric field gradients on a coarser k-mesh as a check (16 atoms, 441 k-points): 2.0 min on 4 vCPUs (Intel Xeon).", "r²SCAN single point (16 atoms, 441 k-points): 51 s on 16 vCPUs (Intel Xeon).", "Together these used 29 vCPU-minutes."]}}